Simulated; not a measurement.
{"formula": "Na3Sn2ClF6", "space_group": "R-3c", "property": "spin–orbit splittings at the band edges", "method": {"name": "r²SCAN with spin–orbit coupling", "program": "dft", "known_error": "In our tests on 11 semiconductors with no atom heavier than tellurium, r²SCAN's split-off energies were typically 5% under the measured ones (in Carrier and Wei, arXiv:cond-mat/0403409), while its gaps are usually too narrow, and its spin splittings have had only one test against measurement (Sakano et al., arXiv:1205.3005)."}, "notes": ["The bands, and so the gap, were made self-consistent with spin–orbit coupling, with no atom moved.", "The crystal has an inversion, which with time reversal keeps every level twofold, so no band's spins are split.", "Coordinates of k are in the reciprocal axes of the conventional cell.", "The remaining notes are on the crystal's structure and ground state.", "The gap of a halide in r²SCAN is typically 25 to 35% too narrow, by our tests."], "structure": {"cell": {"a": 5.722, "c": 42.993}, "sites": [["Na", "6b", 0, 0, 0], ["Na", "12c", 0, 0, 0.1844], ["Sn", "12c", 0, 0, 0.1081], ["Cl", "6a", 0, 0, 0.25], ["F", "36f", 0.0434, 0.418, 0.3069]], "relaxed_in": "r²SCAN", "starting_structure": "a calculated one from the Materials Cloud three-dimensional crystals database, as copied in the data set Massive Atomic Diversity"}, "values": {"r²SCAN_gap_without_the_coupling_eV": 3.66, "r²SCAN_gap_with_the_coupling_eV": 3.64, "valence_top_at": "zone-boundary point k = (0, 0.5, 1)", "conduction_bottom_at": "near k = (0.33, 0.34, 0.01)", "valence_spin_splitting_meV": 0, "valence_spin_splitting_coefficient_α_eV_Å": 0, "conduction_spin_splitting_meV": 0, "conduction_spin_splitting_coefficient_α_eV_Å": 0}, "measured": ["Measured: band gap 3.88 eV (UV-vis-NIR diffuse reflectance).", "Measured: optical gap 3.88 eV (UV-vis-NIR diffuse reflectance edge)."], "ground_state": {"method": "r²SCAN", "program": "dft", "energy_above_hull_meV_per_atom": 0, "magnetic_order": "none"}, "notes_on_the_results": {"notes": ["Without the coupling, neither edge is a threefold level that lies clear of the other bands, so no split-off energy is given."]}, "run_times": {"this_property": ["r²SCAN+SOC single point with band energies (24 atoms, 32 k-points, with a search for the band edges over many further k-points): 15 s on 16 vCPUs (AMD EPYC)."]}}